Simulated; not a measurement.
{"formula": "C2H7N7O", "space_group": "P2_1/c", "property": "refractive index and optical absorption", "method": {"name": "r²SCAN+rVV10 by independent particles, moved to HSE06's gap, without excitons, local fields, phonons or spin–orbit coupling", "program": "dft", "known_error": "In our tests on three crystals of molecules or rare-gas atoms the refractive index was 6 to 9% too high, partly because their relaxed cells are denser than the measured ones."}, "notes": ["Local fields, which are strong in a molecule or a molecular ion, would lower the index most along its bonds, and can halve the birefringence, though they hardly changed a carbonate's.", "The onsets rest on HSE06's gap, which is too narrow in such crystals, and leave out excitons, which lower a real edge and so take back much of that error, or reverse it. In our two tests, that gap lay 0.3 and 0.4 eV above the measured edge of absorption.", "Coordinates of k are in the reciprocal axes of the conventional cell.", "The remaining notes are on the crystal's structure and ground state.", "In a crystal of molecules, the gap in r²SCAN+rVV10 was typically 35 to 45% narrower than by G₀W₀ in our tests."], "values": {"refractive_index_at_long_wavelengths": 1.69, "electronic_permittivity": 2.84, "refractive_index_at_589_nm": 1.71, "refractive_index_at_589_nm_by_polarisation": {"at 15° from a": 1.51, "along b": 1.79, "at 25° from c": 1.8}, "birefringence_at_long_wavelengths": 0.273, "birefringence_at_589_nm": 0.291, "abbe_number": 42, "onset_of_direct_absorption_at_1_per_μm_eV": 5.62, "onset_above_band_gap_eV": 0.16, "onset_of_direct_absorption_at_10_per_μm_eV": 5.7, "direct_absorption_at_589_nm_per_μm": 0, "efficiency_of_an_ideal_solar_cell_0.5_μm_thick_by_direct_absorption_percent": 0.0}, "structure": {"cell": {"a": 3.435, "b": 17.31, "c": 9.648, "beta": 99.29}, "sites": [["C", "4e", 0.1354, 0.1548, 0.0766], ["C", "4e", 0.3409, 0.0327, 0.6724], ["H", "4e", 0.0926, 0.0635, 0.4575], ["H", "4e", 0.0614, 0.5539, 0.3588], ["H", "4e", 0.0534, 0.6927, 0.6227], ["H", "4e", 0.1772, 0.5723, 0.5408], ["H", "4e", 0.2287, 0.2409, 0.4911], ["H", "4e", 0.4586, 0.2259, 0.2171], ["H", "4e", 0.4467, 0.1302, 0.2659], ["O", "4e", 0.2274, 0.5364, 0.1841], ["N", "4e", 0.0101, 0.584, 0.445], ["N", "4e", 0.1032, 0.2059, 0.9729], ["N", "4e", 0.2703, 0.0763, 0.5533], ["N", "4e", 0.3149, 0.1746, 0.2067], ["N", "4e", 0.4288, 0.1465, 0.5796], ["N", "4e", 0.4055, 0.6464, 0.7902], ["N", "4e", 0.4493, 0.578, 0.7288]], "relaxed_in": "r²SCAN+rVV10", "starting_structure": "a calculated one from the Materials Cloud three-dimensional crystals database, as copied in the data set Massive Atomic Diversity"}, "ground_state": {"method": "r²SCAN+rVV10", "program": "dft", "energy_above_hull_meV_per_atom": 112, "magnetic_order": "none"}, "notes_on_the_results": {"notes": ["Every transition is moved up by 1.09 eV, which makes the least direct gap 5.59 eV, as in HSE06. The band gap in HSE06 is 5.45 eV, and without phonons nothing is absorbed between the two.", "The transition across r²SCAN+rVV10's least direct gap, at the zone-boundary point k = (0.5, 0, 0), is forbidden or nearly so: its Kane energy 2|p|²/m is under 0.01 eV. The first transition at that point whose mean Kane energy is 1 eV or more lies 0.16 eV higher.", "Some polarisation reaches 1 per μm at 5.60 eV, and at 5.73 eV all of them do, a spread of 0.13 eV. The first polarisation lies nearly perpendicular to the ab plane and the last at 8° from a, 89° apart.", "Up to 13 eV, the mean ε₂, smoothed by 0.1 eV, has peaks of 3.9 at 5.8 eV, 0.47 at 6.8 eV, 8.9 at 7.8 eV and 1.8 at 9.8 eV."]}, "run_times": {"this_property": ["HSE06 single point with band energies (68 atoms, 10 k-points, bands at 6 k-points): 37 s on 16 vCPUs (Intel Xeon).", "r²SCAN+rVV10 single point with independent-particle optics (68 atoms, 28 k-points, 261 bands, k·p interpolation between the k-points): 89 s on 16 vCPUs (Intel Xeon).", "r²SCAN+rVV10 single point with independent-particle optics (68 atoms, 28 k-points, 1 k-point for the optics, 97 empty bands): 38 s on 16 vCPUs (Intel Xeon).", "Together these used 44 vCPU-minutes."]}}